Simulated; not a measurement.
{"formula": "CaMg3In9", "space_group": "C2/m", "property": "plasma frequency and Fermi velocity", "method": {"name": "r²SCAN", "program": "The DFT code and BoltzTraP2 26.3.1", "known_error": "In our tests on 28 metals, its plasma frequencies missed the measured ones by 13% in the median and were mostly too high, most of all in the magnets Fe and FeSn, at 1.7 and 2.6 times the measured."}, "notes": ["BoltzTraP2 interpolated the bands from 11184 irreducible k-points. The sums over the Fermi surface are at 300 K, without spin–orbit coupling. The plasma frequency is Drude's, unscreened. All electrons are taken to have one mean free path λ, which isn't calculated. Correlations that make electrons heavier are left out."], "structure": {"cell": {"a": 6.186, "b": 14.92, "c": 7.747, "beta": 112.42}, "sites": [["Ca", "2a", 0, 0, 0], ["Mg", "2d", 0, 0.5, 0.5], ["Mg", "4e", 0.25, 0.25, 0], ["In", "2c", 0, 0, 0.5], ["In", "8j", 0.0971, 0.3916, 0.2141], ["In", "8j", 0.174, 0.1749, 0.3451]], "relaxed_in": "r²SCAN", "starting_structure": "a calculated one from the Alexandria database"}, "values": {"plasma_frequency_eV": 5.89, "rms_fermi_velocity_1e5_m_per_s": 9.15, "resistivity_times_mean_free_path_1e-16_ohm_m2": 13.7, "lowest_plasma_frequency_eV": 5.56, "highest_plasma_frequency_eV": 6.33, "resistivity_times_mean_free_path_along_best_axis_1e-16_ohm_m2": 12.2, "resistivity_times_mean_free_path_along_worst_axis_1e-16_ohm_m2": 14.9}, "ground_state": {"method": "r²SCAN", "program": "dft", "energy_above_hull_meV_per_atom": 72, "magnetic_order": "none"}, "notes_on_the_results": {"notes": ["The plasma frequency is 6.33 eV along b, 5.76 at 4° from [101] and 5.56 at 9° from [10−1], with a root mean square of 5.89. On their own k-mesh, these sums have 0.40 states per eV and atom at the Fermi level.", "The resistivity times λ is 12.2 × 10⁻¹⁶ Ω m² along b, 14.4 at 3° from [101] and 14.9 at 11° from [10−1], with a harmonic mean of 13.7."]}, "run_times": {"this_property": ["r²SCAN single point with band energies, 18 runs (13 atoms, 160 k-points): from 21 s (bands at 77 k-points) to 2.4 min (bands at 1,425 k-points) on 16 vCPUs (Intel Xeon), summing to 23 min.", "BoltzTraP2, band interpolation and Boltzmann transport, 4 runs (13 atoms, 8 bands): from 8 s (77 irreducible k-points) to 17 s (1,425 irreducible k-points) on 4 vCPUs (Intel Xeon), summing to 44 s.", "BoltzTraP2, band interpolation and Boltzmann transport, 2 runs (13 atoms, 8 bands): 71 s (4,106 irreducible k-points) and 7.4 min (11,184 irreducible k-points) on 32 vCPUs (AMD EPYC).", "Together these used 11 vCPU-hours."]}}